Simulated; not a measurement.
{"formula": "Cr5Os", "space_group": "P4/mmm", "property": "electric field gradients and quadrupole couplings", "method": {"name": "r²SCAN", "program": "dft", "known_error": "These runs use the DFT code's usual PAW data, as the ground state did."}, "notes": ["The gradients are for atoms at rest. Vzz is the tensor's principal value of largest size. A coupling is the size of eQVzz/h, for the isotope's tabulated quadrupole moment Q (Stone, IAEA, INDC(NDS)-0833, 2021). A site's number counts its element's sites in the structure's order.", "Spin–orbit coupling is left out, which can move the gradients at and beside Os. In our tests it moved some heavy elements' by next to nothing, and Bi's in Bi₂Se₃ by over half.", "We haven't compared a gradient at Os with measurement, so the known error doesn't cover it.", "The gradients are those of the magnetic state, whose order, uneven filling of the orbitals or slight distortion can give a site a gradient or an asymmetry that the structure's symmetry forbids. Where it makes a site's atoms differ, the largest is given. An NQR line leaves out the hyperfine field of that order, which would split it.", "The remaining notes are on the crystal's structure and ground state.", "r²SCAN puts the magnetic metals Cr, Fe and Co too low in energy beside many of their compounds, so one that has been made can seem unstable, most of all where that element is among its competing phases.", "r²SCAN can give a metal moments that are too large, or that the real one lacks, and can choose the wrong order."], "caution": "Some of these results are doubtful; see the notes after them.", "structure": {"cell": {"a": 2.924, "c": 9.032}, "sites": [["Cr", "1a", 0, 0, 0], ["Cr", "2g", 0, 0, 0.3226], ["Cr", "2h", 0.5, 0.5, 0.1635], ["Os", "1d", 0.5, 0.5, 0.5]], "relaxed_in": "r²SCAN", "starting_structure": "a calculated one from the Alexandria database"}, "values": {"sites": {"Cr1": {"Vzz_1e21_V_per_m2": 0.65, "asymmetry": 0.0, "isotope": "53Cr", "quadrupole_coupling_size_MHz": 2.37, "highest_NQR_line_MHz": 1.19}, "Cr2": {"Vzz_1e21_V_per_m2": -0.33, "asymmetry": 0.0, "isotope": "53Cr", "quadrupole_coupling_size_MHz": 1.21, "highest_NQR_line_MHz": 0.607}, "Cr3": {"Vzz_1e21_V_per_m2": 0.84, "asymmetry": 0.0, "isotope": "53Cr", "quadrupole_coupling_size_MHz": 3.03, "highest_NQR_line_MHz": 1.52}, "Os": {"Vzz_1e21_V_per_m2": 2.77, "asymmetry": 0.0, "Vzz_axis": "along c", "isotope": "189Os", "quadrupole_coupling_size_MHz": 57.5, "highest_NQR_line_MHz": 28.8}}}, "ground_state": {"method": "r²SCAN", "program": "dft", "energy_above_hull_meV_per_atom": 89, "magnetic_order": "ferrimagnetic"}, "notes_on_the_results": {"notes": ["By Löwdin's projections in the DFT code, Os's d orbitals hold 6.98 electrons, and dxy + dx²−y² − (dxz + dyz)/2 − dz² is −0.08, with z along the axis of Vzz. These counts move charge from anions to cations, so they compare only between sites with like neighbours, and to about 0.03 electron. A positive imbalance makes Vzz more positive, but uneven p orbitals, which aren't counted, often outweigh it.", "At Cr1, Cr2 and Cr3, a coarser mesh of k-points may change the gradient by up to a quarter, or by 0.04 × 10²¹ V/m² where it is small."]}, "run_times": {"this_property": ["r²SCAN single point with electric field gradients (6 atoms, 5,120 k-points, spin-polarised): 1.7 min on 4 vCPUs (Intel Xeon).", "r²SCAN single point with electric field gradients on a coarser k-mesh as a check (6 atoms, 2,250 k-points, spin-polarised): 3.5 min on 4 vCPUs (Intel Xeon).", "r²SCAN single point (6 atoms, 1,152 k-points, spin-polarised): 52 s on 4 vCPUs (Intel Xeon).", "Together these used 24 vCPU-minutes."]}}